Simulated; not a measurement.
{"formula": "K2Ca4Si8O21", "space_group": "P-1", "property": "effective masses", "method": {"name": "r²SCAN without spin–orbit coupling or phonons, as the bare bands' conductivity masses, averaged over each edge's carriers at 300 K", "program": "The DFT code and BoltzTraP2 26.3.1", "known_error": "We have no test on bands as narrow as its holes', whose masses depend strongly on the functional, and whose real carriers often hop as small polarons, while in our tests the electrons' masses of 12 semiconductors were 8% off HSE06's."}, "notes": ["A carrier's mass is the harmonic mean over directions.", "The distance to the next band is the least at one k-point, among the states within 0.1 eV of the edge.", "A density-of-states mass gives the effective density of states at 300 K, and can lie under the conductivity mass where a band isn't parabolic.", "Values are capped at 50 mₑ. A heavier mass is only rough, and the interpolation's noise can make it far too light.", "Coordinates of k are in the reciprocal axes of the conventional cell.", "The remaining notes are on the crystal's structure and ground state.", "The gap in r²SCAN is typically 20 to 30% too narrow, by our tests."], "structure": {"cell": {"a": 6.804, "b": 7.098, "c": 11.222, "alpha": 96.68, "beta": 105.39, "gamma": 109.23}, "sites": [["K", "2i", 0.2399, 0.7107, 0.932], ["Ca", "2i", 0.1312, 0.2674, 0.4595], ["Ca", "2i", 0.1614, 0.7837, 0.3169], ["Si", "2i", 0.1643, 0.2011, 0.9713], ["Si", "2i", 0.3251, 0.0969, 0.7548], ["Si", "2i", 0.3707, 0.4715, 0.2432], ["Si", "2i", 0.4009, 0.7592, 0.6127], ["O", "1a", 0, 0, 0], ["O", "2i", 0.033, 0.3154, 0.8922], ["O", "2i", 0.1116, 0.0882, 0.6487], ["O", "2i", 0.1548, 0.4126, 0.2818], ["O", "2i", 0.1724, 0.6911, 0.5022], ["O", "2i", 0.3135, 0.1212, 0.8996], ["O", "2i", 0.348, 0.3463, 0.1057], ["O", "2i", 0.3763, 0.1239, 0.4138], ["O", "2i", 0.3826, 0.8919, 0.7382], ["O", "2i", 0.414, 0.5426, 0.6532], ["O", "2i", 0.4499, 0.7173, 0.2411]], "relaxed_in": "r²SCAN", "starting_structure": "a measured one from the Crystallography Open Database"}, "values": {"electron_mass_mₑ": 0.5, "electron_masses_by_direction_mₑ": {"at 19° from [011]": 0.48, "at 24° from [110]": 0.5, "at 15° from [1−11]": 0.53}, "electron_density_of_states_mass_mₑ": 0.5, "effective_density_of_conduction_states_at_300_K_per_cm3": 8.8e+18, "conduction_bottom_at": "Γ", "distance_to_the_next_conduction_band_eV": 1.37, "hole_mass_mₑ": 18, "hole_masses_by_direction_mₑ": {"at 13° from a": 7.6, "at 7° from b": 31, "at 3° from the normal to the ab plane": "over 50"}, "hole_density_of_states_mass_mₑ": 13, "effective_density_of_valence_states_at_300_K_per_cm3": 1.1e+21, "valence_top_at": "near k = (0.1, 0.25, 0.03)", "distance_to_the_next_valence_band_eV": 0.02}, "ground_state": {"method": "r²SCAN", "program": "dft", "energy_above_hull_meV_per_atom": 0, "magnetic_order": "none"}, "notes_on_the_results": {"notes": ["Holes, whose edge lies at a point near k = (0.1, 0.25, 0.03): 7.56 mₑ at 13° from a, 31.1 at 7° from b and 170 at 3° from the normal to the ab plane, with a harmonic mean of 17.6. Their density-of-states mass, with all bands and valleys, is 12.8 mₑ. At the edge's own wavevector, the next band lies 0.13 eV lower. Among the states within 0.1 eV of the edge, that vertical distance falls to about 0.02 eV."]}, "run_times": {"this_property": ["r²SCAN single point with band energies, 6 runs (35 atoms, 24 k-points): from 10 s (bands at 1 k-point) to 44 s (bands at 300 k-points) on 16 vCPUs (AMD EPYC), summing to 3.0 min.", "BoltzTraP2, band interpolation and Boltzmann transport (35 atoms, 7 bands, 549 irreducible k-points): 9 s on 4 vCPUs (AMD EPYC).", "Together these used 49 vCPU-minutes."]}}